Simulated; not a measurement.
{"formula": "CuAu4Zn3", "space_group": "I4/mmm", "property": "orbital make-up of the electronic states", "method": {"name": "r²SCAN, with Löwdin's projections of the states", "program": "our DFT code", "known_error": "In our tests on 61 crystals, our DFT code and VASP agreed within 0.05 eV on a centre and 1 point on a share nine times in ten, but another choice of orbitals often changes a share by 10 to 60% of itself, and typically moves a centre by 0.1 eV, or by 0.3 for an early metal's d and 0.7 for a metal's p."}, "notes": ["Our DFT code projects the states on free atoms' orbitals, made orthogonal by Löwdin's method, and our own script averages over energy, so counts and shares are approximate.", "A shell's centre is the mean energy of the middle 80% of its filled states, over all its element's atoms, and its marks are the means around their 10% and 90% points. Its count includes its share of the bonds, so a formally empty shell has one too.", "In our tests against measurement (in arXiv:1505.05245 and arXiv:2007.11150), r²SCAN put the d states of Zn and Cd 1.6 to 3.2 eV too high.", "Energies are from the Fermi level, and states are counted down to −12 eV, or −17 for Zn 3d. A shell may have gaps between its marks, so its centre is a mean and needn't be a level. Weight in a distant band can pull a mark far out, and the centre too.", "Densities of states are of both spins, and are converged to about 5%, except beside narrow peaks and in dips. Those at the Fermi level are averaged over about 0.1 eV, so beside a steep edge they take in its tail.", "These states are calculated without spin–orbit coupling, which would split Au 5d."], "caution": "Some of these results are doubtful; see the notes after them.", "structure": {"cell": {"a": 4.499, "c": 12.111}, "sites": [["Cu", "2a", 0, 0, 0], ["Au", "8g", 0, 0.5, 0.1241], ["Zn", "2b", 0, 0, 0.5], ["Zn", "4e", 0, 0, 0.2468]], "relaxed_in": "r²SCAN", "starting_structure": "a calculated one from the Alexandria database"}, "values": {"filled_shells": {"Cu 3d": {"electrons_per_atom": 9.8, "centre_eV": -2.61, "lower_mark_eV": -4.5, "upper_mark_eV": -1.9}, "Au 5d": {"electrons_per_atom": 9.8, "centre_eV": -5.06, "lower_mark_eV": -7.0, "upper_mark_eV": -3.4}, "Zn 3d": {"electrons_per_atom": 10.0, "centre_eV": -7.88, "lower_mark_eV": -8.3, "upper_mark_eV": -6.7}}, "states_at_the_fermi_level_per_eV_per_atom": 0.26, "mean_states_per_eV_per_atom_in_ranges_from_the_fermi_level": {"−1.5 to 0 eV": 0.29, "−0.3 to 0 eV": 0.25, "0 to 0.3 eV": 0.25, "0 to 1.5 eV": 0.23}, "shares_at_the_fermi_level_percent": {"Au 5d": 12, "Cu 3d": 5, "Zn 3d": 1, "the rest": 82}, "states_at_the_fermi_level_per_eV_per_atom_of_its_element": {"Cu 3d": 0.099, "Au 5d": 0.064, "Zn 3d": 0.006}}, "ground_state": {"method": "r²SCAN", "program": "our DFT code", "energy_above_hull_meV_per_atom": 4, "magnetic_order": "none"}, "notes_on_the_results": {"notes": ["Within 1.5 eV of the Fermi level the density of states, per eV and atom and averaged over about 0.1 eV, is highest (0.36) at the lower end of that range. Within 1.5 eV of the Fermi level it is lowest (0.19) at the upper end of that range.", "The rest of the states lies in shells that aren't named, such as most elements' outer s, or in no orbital, as between the atoms. At the Fermi level it is so large that the named shells are a poor description. Most metals' empty p shells aren't projected on, so their neighbours' counts and shares take in part of that weight."]}, "run_times": {"this_property": ["Our DFT code, r²SCAN single point with density of states (8 atoms, 9×9×9 k-mesh, 16×16×16 k-mesh for the density of states): 26 s on 16 vCPUs (AMD EPYC)."]}}